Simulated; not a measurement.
{"formula": "K2NpS3", "space_group": "C2/m", "property": "magnetic ordering temperature, exchange couplings and magnons", "method": {"name": "r²SCAN linear response, with a classical Monte Carlo", "program": "The DFT code and UppASD 6.0.2", "known_error": "Our tests had too few crystals with such spins to give its error."}, "notes": ["These values belong to the calculated collinear order, which may well not be the real one, and another order would have others.", "The spins are turned slightly, with all the electrons free to relax, and the energy is mapped on E = −Σ J e·e over pairs of unit vectors, so a positive J favours parallel spins.", "The response is on a k-mesh of 32 points, with 252 empty bands and a smearing of 0.05 eV.", "The Curie–Weiss temperature is much rougher than an ordering temperature, and can have the wrong sign where couplings compete.", "With the same couplings, quantum spins S would have mean-field and Curie–Weiss temperatures (S + 1)/S times as large as these classical ones.", "The remaining notes are on the crystal's structure and ground state.", "A partly filled 5f shell has several states in r²SCAN, and a calculation can end in one that is up to 0.1 eV per atom above the lowest, with another gap and another ranking of the magnetic orders.", "The ground state's moments on neptunium are the spins alone, without the orbital moments that spin–orbit coupling brings. The real moments on neptunium, and their order, may be quite different, or they may vanish.", "r²SCAN puts the filled 5f levels of neptunium too high and the empty ones too low, so the real gap may be much wider than r²SCAN's.", "With spin–orbit coupling a gap in r²SCAN+rVV10 is usually too narrow, so it needn't be nearer the real one than the gap without.", "r²SCAN+rVV10 can choose the wrong magnetic order, or give one to a crystal that really has none."], "caution": "Some of these results are doubtful; see the notes after them.", "structure": {"cell": {"a": 7.228, "b": 12.499, "c": 7.63, "beta": 108.57}, "sites": [["K", "2a", 0, 0, 0], ["K", "2d", 0, 0.5, 0.5], ["K", "4g", 0, 0.3461, 0], ["Np", "4h", 0, 0.1678, 0.5], ["S", "4i", 0.1972, 0, 0.7051], ["S", "8j", 0.242, 0.1871, 0.2909]], "relaxed_in": "r²SCAN+rVV10", "starting_structure": "a calculated one from the Alexandria database"}, "values": {"neel_temperature_K": null}, "ground_state": {"method": "r²SCAN+rVV10", "program": "dft", "energy_above_hull_meV_per_atom": 0, "magnetic_order": "antiferromagnetic"}, "notes_on_the_results": {"notes": ["Because of the f moments of Np, none of the figures below is given as a value.", "In this calculation it is an insulator. Its spins are Np 2.99 μB, with what they induce around them. Spin–orbit coupling is left out, and the functional describes the f moments of Np badly, so what follows may be far from the truth.", "The chief couplings in meV, each with the first atom's number of such neighbours and how their spins lie: Np–Np +4.73 (2 at 4.16 Å, parallel), +3.84 (1 at 4.19 Å, opposed), +0.22 (6 at 7.22 Å, 67% opposed), +0.01 (2 at 7.61 Å, parallel).", "All of one atom's couplings add up to: Np +5.12 meV. In such a sum each counts as positive where it favours this order. The model fades them out between 7 and 14 Å, and each sum is of the faded ones, though the chief couplings are given whole. In the model, parallel spins lie 4.8 meV per spin below this order, with the structure held.", "Cooled in UppASD, the model ends in another collinear order, 4.8 meV per spin below this order. That gain is 65.2% of the cooled state's energy. In that state the Np–Np pairs at 4.19 Å that are opposed in this order have a mean cosine of +1.00, and the Np–Np pairs at 7.22 Å that are opposed in this order have a mean cosine of +1.00.", "In a classical Monte Carlo (UppASD) the cooled state orders at 24 K, against 57 K in mean field. That state isn't the collinear order that was calculated. Couplings from small turns may not hold so far from the calculated order, so they suggest only that turning some spins would lower it. In one direction its order has next to no stiffness, since its layers or chains are hardly coupled or since couplings cancel, and a lone layer or chain of such spins never quite orders. So the Monte Carlo's figure is only an estimate: the temperature at which the order spreads across the finite sample that was simulated, or across one of its layers. Whether and where the real crystal orders would depend on its anisotropy and on quantum fluctuations, which are left out. The Curie–Weiss temperature is +57 K for these classical spins.", "In our tests this response put near neighbours' couplings up to about 4 meV too far in favour of the order that it started from. With couplings as weak as these, that can decide whether the order is stable, and raise its temperature and its magnons' energies and speeds."]}, "run_times": {"this_property": ["r²SCAN single point (24 atoms, 24 k-points, spin-polarised, light settings): 40 s on 16 vCPUs (Intel Xeon).", "r²SCAN single point with exchange couplings (24 atoms, 32 k-points, spin-polarised): 6.1 min on 32 vCPUs (Intel Xeon).", "UppASD, classical Heisenberg Monte Carlo temperature scan with the model's ground state (4 spins and 120 couplings per cell, supercells of some thousands of spins): 59 s on 16 vCPUs (AMD EPYC).", "Together these used 3.7 vCPU-hours."]}}